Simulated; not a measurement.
{"property": "XPS core-level shifts at a defect", "host": "monoclinic ZrO₂", "formula": "ZrO2", "space_group": "P2_1/c", "defect": "Mg on a site of Zr next to Sc on a site of Zr", "symbol": "Mg_Zr–Sc_Zr(-1)", "charge": -1, "series": ["Core-level shifts of Mg in monoclinic ZrO₂", "Core-level shifts of Sc in monoclinic ZrO₂", "Core-level shifts of the host's atoms around a guest on a site of Zr next to Sc on a site of Zr in monoclinic ZrO₂"], "method": "Every value is calculated by DFT, and not measured, in the plane-wave PAW program VASP 6.6.1. The cell has 144 sites, on a lattice from r²SCAN in our DFT code, with one mean-value k-point, a cutoff of 410 eV and the PAW files Mg_GW, O, Sc_sv and Zr_sv. The start is the lowest state of this charge in an earlier search of many sites, shapes and spins, in r²SCAN and HSE06. Its relaxation is in the meta-GGA r²SCAN, as a closed shell. That state's bonds, charges and core levels are used to choose at most three atoms, within 5.5 Å of the defect. On that structure, r²SCAN, the screened hybrid HSE06 and the GGA PBEsol give each one's binding energy as the difference of two total energies (ΔSCF), without and with a whole core hole. Its electron leaves the cell, the valence electrons relax, and the atoms and the other core electrons are held. The hole has no spin, and there is no spin–orbit coupling. Such an energy holds a constant of the PAW file, so only its shift is given, from a reference in the same supercell. Our own code aligns each cell with the perfect one by its far atoms' core levels, and takes out the potential of a charged defect's images, as Kumagai and Oba's point charges (Phys. Rev. B 89, 195205) in the crystal's calculated static permittivity. Bader charges are from critic2, with the smooth valence density summed in the whole density's basins, so they can differ from all-electron ones. The warm-ups start from neutral atoms' density, which in a charged cell draws a harmless warning from VASP's mixer (BRMIX).", "definitions": "A positive shift is to a higher binding energy. It's that between two peaks of one sample, with one Fermi level, in the limit of few defects. A defect that moves the Fermi level also moves all the peaks together, which isn't counted. A charged defect's own potential is counted, with no screening by free carriers or by a nearby defect of the other sign. The initial-state part is from the Kohn–Sham core level in the ground state, and the screening part is the rest, which is negative where the electrons screen the hole better than at the reference. The final state is the one that an SCF with a closed shell reached, and there are no satellites, widths or intensities. Few atoms lie beside a dilute defect, so a shift doesn't show that its peak could be seen. A small v is a vacancy.", "lab_check": "This method missed its lab check, whose mark was a mean miss of 25%. On 36 shifts of a host's atom with one or two known bonds changed, r²SCAN's mean miss was 0.63 eV, or 56% of the measured shifts' mean size (59% in HSE06 and 52% in PBEsol). Of the 34 that were measured at 0.3 eV or more, it gave 33 the right sign and 1 almost no shift, but it gave the smaller shift of Si–H in silicon the wrong sign. All are lines of O, C, Si, Ge or As, so no metal's line was checked, and none was measured at a lone defect in a bulk crystal. They are of the same bond at a surface, at an interface or in a film, where its strain, screening and charge differ. Our shift was too large in 13 of the 14 where our defect was charged (mostly O–H), and too small in 15 of the 22 where it was neutral. On 6 shifts between two forms of a guest, mostly in heavily doped or implanted samples, r²SCAN's mean miss was 2.55 eV (89%), with every sign right. Most of that miss is from two shifts in SiO₂ between forms of opposite charge, which it made about 2.5 times too large.", "known_error": "In our tests in r²SCAN, a cell about twice as large moved 35 shifts at 16 charged defects by a mean 0.02 eV (1.5% of their mean size) and at most 0.08, and 12 shifts at 6 neutral ones by a mean 0.04 eV (6%) and at most 0.15, at a deep defect in silicon. A cutoff of 600 eV with harder PAW files for the light elements moved 20 shifts by a mean 0.01 eV (0.7%). Like atoms' core levels in the perfect cells differ by up to 0.04 eV, and mostly by under 0.01, so a shift of under 0.1 eV means little. Searching 61 defects again, with three times the random moves, found a lower state at 7 of their 183 stable charges (4%).", "notes": ["In our test on one pair of gas molecules, the frozen core of this PAW file for Mg made the Mg 2p shift 13% larger than all-electron ΔSCF's in PySCF."], "lines": [{"line": "Mg 2p", "atom": "Mg1", "which": "the defect's own Mg", "neighbours_in_r²SCAN": "7 O at 2.04 to 2.32 Å", "Bader_charge_in_r²SCAN_e": 1.71, "against": "the line of Mg_Zr(-2) in the same crystal", "shift_eV": {"r²SCAN": 0.33, "HSE06": 0.36, "PBEsol": 0.3}, "agreement_between_methods": "The three methods agree on the sign. They span 0.06 eV, or 18% of their mean size.", "parts_in_r²SCAN_eV": {"initial_state": 0.33, "screening": 0.0}, "alignment_and_images_included_in_r²SCAN_eV": 0.1, "reference_sites_in_r²SCAN": [{"neighbours": "7 O at 2.02 to 2.52 Å", "Bader_charge_e": 1.71}], "shift_in_r²SCAN_in_a_cell_of_288_sites_eV": 0.35}, {"line": "Sc 2p", "atom": "Sc2", "which": "the defect's own Sc", "neighbours_in_r²SCAN": "6 O at 2.08 to 2.26 Å", "Bader_charge_in_r²SCAN_e": 2.09, "against": "the line of Sc_Zr(-1) in the same crystal", "shift_eV": {"r²SCAN": 0.01, "HSE06": 0.03, "PBEsol": 0.02}, "agreement_between_methods": "The three methods agree that it's within 0.1 eV of zero. They span 0.02 eV.", "parts_in_r²SCAN_eV": {"initial_state": 0.03, "screening": -0.02}, "alignment_and_images_included_in_r²SCAN_eV": -0.09, "reference_sites_in_r²SCAN": [{"neighbours": "7 O at 2.07 to 2.33 Å", "Bader_charge_e": 2.11}], "shift_in_r²SCAN_in_a_cell_of_288_sites_eV": 0.01}, {"line": "O 1s", "atom": "O4", "which": "the O whose bonds the defect changes most, or one of several such, which is on or near a site of its own, 2.0 Å from the nearest part of the defect", "neighbours_in_r²SCAN": "1 O at 1.49 Å, 1 Mg at 2.05 Å and 1 Zr at 2.23 Å", "Bader_charge_in_r²SCAN_e": -0.74, "against": "the line of O on the same kind of site in the perfect crystal", "shift_eV": {"r²SCAN": 2.02, "HSE06": 2.13, "PBEsol": 1.87}, "shift_from_the_mean_line_of_all_its_sites_eV": {"r²SCAN": 1.79, "HSE06": 1.88, "PBEsol": 1.65}, "agreement_between_methods": "The three methods agree on the sign. They span 0.26 eV, or 13% of their mean size.", "parts_in_r²SCAN_eV": {"initial_state": 1.71, "screening": 0.31}, "alignment_and_images_included_in_r²SCAN_eV": -0.32, "reference_sites_in_r²SCAN": [{"share": 0.5, "neighbours": "4 Zr at 2.15 to 2.27 Å", "Bader_charge_e": -1.36, "shift_from_the_mean_eV": 0.22}, {"is_this_atom's": true, "share": 0.5, "neighbours": "3 Zr at 2.05 to 2.16 Å", "Bader_charge_e": -1.3, "shift_from_the_mean_eV": -0.22}], "shift_in_r²SCAN_in_a_cell_of_288_sites_eV": 2.02}], "structure_in_r²SCAN": {"shape": "One Mg lies on a 7-fold site of Zr, with 7 O at 2.04 to 2.32 Å. One Sc lies on a 7-fold site of Zr, with 6 O at 2.08 to 2.26 Å. Those two atoms are 3.67 Å apart. Of the host's other atoms, these have drawn together: O–O from 2.80 to 1.49 Å.", "largest_force_eV_per_Å": 0.02, "triplet_above_the_closed_shell_at_this_structure_and_k_point_eV": 3.21, "nearest_and_most_shifted_atoms": {"columns": "atom, x, y and z (Å from the defect's middle), Bader charge (e), and initial-state shift (eV; Mg 2p, O 1s, Sc 2p and Zr 3d) from its own site in the perfect crystal, or for one of the defect's own atoms from its reference", "rows": ["Mg1 0.211 1.214 -1.357 +1.71 +0.33", "Sc2 -0.211 -1.214 1.357 +2.09 +0.03", "O3 0.827 2.541 0.059 -1.38 -0.58", "O4 -0.972 -0.452 -1.505 -0.74 +1.71", "O5 -1.586 2.173 -1.731 -1.32 -0.54", "O6 0.399 -2.678 2.699 -1.35 -0.23", "O7 -1.469 0.339 1.930 -1.31 -0.39", "O8 -1.978 -2.178 0.811 -1.31 -0.21", "O9 1.200 -0.079 0.279 -1.38 -0.65", "O10 1.256 2.590 -2.614 -1.38 -0.39", "O11 0.868 -0.108 2.944 -1.35 -0.32", "O12 1.681 -0.110 -2.441 -1.38 -0.52", "O13 0.786 -2.751 0.037 -1.35 -0.30", "O14 -0.932 -0.038 -2.935 -0.77 +2.10", "Zr15 2.358 3.598 -0.956 +2.65 -0.26", "Zr16 1.942 -3.775 1.667 +2.65 -0.18"]}, "references": {"Mg_Zr(-2)": "One Mg lies on a 7-fold site of Zr, with 7 O at 2.02 to 2.52 Å.", "Sc_Zr(-1)": "One Sc lies on a 7-fold site of Zr, with 7 O at 2.07 to 2.33 Å."}, "primitive_cell_Å": ["5.1534 0.0000 -0.0098", "0.0000 5.2249 0.0000", "-0.8617 0.0000 5.2606"], "supercell_matrix": [[-1, -2, -1], [1, -2, 1], [-2, 1, 1]], "nearest_image_Å": 12.5}, "run_times": ["r²SCAN relaxation in VASP, with core levels and a triplet's single point, 3 runs (144 atoms): 619 to 731 s each on 16 vCPUs (AMD EPYC).", "r²SCAN relaxation of the perfect cell in VASP, with core levels and Bader charges (144 atoms): 405 s on 16 vCPUs (AMD EPYC).", "r²SCAN single point in VASP, and its Bader charges in critic2, 4 runs (144 atoms): 195 to 312 s each on 16 vCPUs (AMD EPYC, Intel Xeon).", "r²SCAN single points without a core hole and with each, in VASP, from a semilocal warm-up, 4 runs (144 atoms): 358 to 1,599 s each on 16 vCPUs (AMD EPYC).", "HSE06 single point without a core hole, in VASP, from a semilocal warm-up, 4 runs (144 atoms): 838 to 1,444 s each on 16 vCPUs (AMD EPYC, Intel Xeon).", "HSE06 single point with a core hole, in VASP, from a semilocal warm-up, 7 runs (144 atoms): 926 to 1,574 s each on 16 vCPUs (AMD EPYC, Intel Xeon).", "PBEsol single points without a core hole and with each, in VASP, from a semilocal warm-up, 4 runs (144 atoms): 213 to 713 s each on 16 vCPUs (AMD EPYC, Intel Xeon).", "PBEsol single point without a core hole, in VASP, from a semilocal warm-up (144 atoms): 140 s on 16 vCPUs (AMD EPYC).", "r²SCAN relaxation in VASP, with core levels and a triplet's single point, 3 runs (288 atoms): 2,664 to 6,251 s each on 32 vCPUs (AMD EPYC, Intel Xeon).", "r²SCAN relaxation of the perfect cell in VASP, with core levels (288 atoms): 1,316 s on 32 vCPUs (AMD EPYC).", "r²SCAN single points without a core hole and with each, in VASP, from a semilocal warm-up, 4 runs (288 atoms): 1,079 to 2,733 s each on 32 vCPUs (AMD EPYC, Intel Xeon)."]}